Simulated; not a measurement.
{"formula": "MnFeB", "space_group": "Pnma", "property": "magnetocrystalline anisotropy and orbital moments", "method": {"name": "r²SCAN with spin–orbit coupling, in the projected form, by second variation, summed by tetrahedra, without the spins' canting", "program": "dft", "known_error": "On 20 ferromagnetic metals in our tests, given their measured structures and orders, it had the measured easy direction for 16 and the anisotropy constant within a factor of two for 10, but another order can reverse its sign. r²SCAN has no unique form for spins that can tilt. On 60 random magnets with small cells, in the DFT code but with smearing, older PAW data and coarser k-meshes, the spin–orbit part in its multicollinear form, which we trust less, differed from the projected form's by a median of 21%, and had the other sign for 6."}, "notes": ["These values belong to the calculated collinear order, which may well not be the real one, and another order would have others.", "The anisotropy field is 2K/M, the magnetic hardness is √(K/μ₀M²), and the bound on the energy product is for a coercivity as large as that field.", "The anisotropy is for 0 K, and includes the dipolar energy. We haven't tested the orbital moments against measurements.", "The remaining notes are on the crystal's structure and ground state.", "r²SCAN puts the magnetic metals Cr, Fe and Co too low in energy beside many of their compounds, so one that has been made can seem unstable, most of all where that element is among its competing phases.", "r²SCAN can give a metal moments that are too large, or that the real one lacks, and can choose the wrong order."], "caution": "Some of these results are doubtful; see the notes after them.", "structure": {"cell": {"a": 5.67, "b": 2.96, "c": 6.812}, "sites": [["Mn", "4c", 0.026, 0.25, 0.1699], ["Fe", "4c", 0.1457, 0.25, 0.5577], ["B", "4c", 0.2677, 0.25, 0.8589]], "relaxed_in": "r²SCAN", "starting_structure": "a calculated one from the Open Quantum Materials Database"}, "values": {"anisotropy_constant_MJ_per_m3": 0.077, "anisotropy_energy_meV_per_magnetic_atom": 0.0069, "easy_axis": "c", "hard_axis": "a", "direction_is_clear_of_the_k_point_error": true, "anisotropy_field_T": 0.1, "magnetic_hardness_parameter": 0.17, "bound_on_the_energy_product_kJ_per_m3": 146, "spin_magnetisation_T": 1.88, "orbital_moments_μB": {"spins along c": {"Mn": 0.009, "Fe": 0.036}, "spins along b": {"Mn": 0.013, "Fe": 0.039}}}, "ground_state": {"method": "r²SCAN", "program": "dft", "energy_above_hull_meV_per_atom": 43, "magnetic_order": "ferromagnetic"}, "notes_on_the_results": {"notes": ["Spin–orbit coupling is added to the collinear state by second variation. In r²SCAN the spin moments within atomic spheres are Mn 2.84, Fe 1.98, B −0.24 μB. The magnetic atoms are taken to be those of Mn and Fe.", "The easiest direction is c. Spins along b cost 0.0069 meV per magnetic atom more, and along a, the hardest, 0.0177. The barrier between the first two is K = 0.077 MJ/m³, to within about 0.013 from the k-points and how they are summed.", "In meV per magnetic atom, the energy along b less that along c is made of +0.0049 from spin–orbit coupling in second variation with smearing, +0.0023 from removing the smearing and −0.0004 from the dipolar fields between the atoms (without a sample's shape). Half the change in each element's spin–orbit energy is Mn +0.0163, Fe −0.0117, B −0.0001. That splits what two elements cause together equally between them, and would add up to the first part if second order were exact.", "Orbital moments are means over a site's atoms, projected on orthogonalised (Löwdin) atomic orbitals, in second variation, and positive where parallel to the atom's spin.", "The elements' parts nearly cancel, so second variation may be far off a self-consistent result.", "The dipolar part is summed over the spin density of the run without spin–orbit coupling. It leaves out each atom's field on itself, taking an atom to be all the points that lie nearest to it. With touching spheres as the atoms, it would be +0.0003 meV per magnetic atom, in place of −0.0004.", "In its projected form, r²SCAN sees the spin density only along the direction that is being tested, so a tilt of the spins away from that direction has no exchange field. Symmetry lets the spins cant when they lie along some of these directions. The projected form leaves out the energy of that canting, which can exceed the whole anisotropy, and reverse its sign.", "The finest k-mesh has 3,584 points. The directions' energies are summed on it by tetrahedra, which have no smearing but converge more slowly with the k-mesh. The density, the spin and orbital moments and the elements' shares have a Gaussian smearing of 0.1 eV. The PAW data and the cutoff, of 561 eV, are the defaults of the DFT code."]}, "run_times": {"this_property": ["r²SCAN single point (12 atoms, 448 k-points, spin-polarised): 26 s on 4 vCPUs (Intel Xeon).", "NumPy and SciPy, dipolar sum over the spin density: 5 s on 4 vCPUs (Intel Xeon).", "r²SCAN single point with force-theorem magnetic anisotropy, continued from the converged state (12 atoms, 448 k-points, 3,584-point k-mesh for the non-self-consistent bands, spin-polarised): 5.2 min on 4 vCPUs (Intel Xeon).", "Together these used 23 vCPU-minutes."]}}